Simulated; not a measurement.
{"formula": "SrPd3Ag2", "space_group": "P6/mmm", "property": "plasma frequency and Fermi velocity", "method": {"name": "r²SCAN", "program": "The DFT code and BoltzTraP2 26.3.1", "known_error": "In our tests on 28 metals, its plasma frequencies missed the measured ones by 13% in the median and were mostly too high, most of all in the magnets Fe and FeSn, at 1.7 and 2.6 times the measured."}, "notes": ["BoltzTraP2 interpolated the bands from 363 irreducible k-points. The sums over the Fermi surface are at 300 K, without spin–orbit coupling. The plasma frequency is Drude's, unscreened. All electrons are taken to have one mean free path λ, which isn't calculated. Correlations that make electrons heavier are left out."], "values": {"plasma_frequency_eV": 4.24, "rms_fermi_velocity_1e5_m_per_s": 6.37, "resistivity_times_mean_free_path_1e-16_ohm_m2": 18.4, "lowest_plasma_frequency_eV": 4.02, "highest_plasma_frequency_eV": 4.66, "resistivity_times_mean_free_path_along_best_axis_1e-16_ohm_m2": 17.8, "resistivity_times_mean_free_path_along_worst_axis_1e-16_ohm_m2": 18.6}, "structure": {"cell": {"a": 5.519, "c": 4.461}, "sites": [["Sr", "1a", 0, 0, 0], ["Pd", "3g", 0.5, 0, 0.5], ["Ag", "2c", "1/3", "2/3", 0]], "relaxed_in": "r²SCAN", "starting_structure": "a calculated one from the Open Quantum Materials Database"}, "ground_state": {"method": "r²SCAN", "program": "dft", "energy_above_hull_meV_per_atom": 16, "magnetic_order": "none"}, "notes_on_the_results": {"notes": ["The plasma frequency is 4.02 eV in the ab plane and 4.66 along c, with a root mean square of 4.24. On their own k-mesh, these sums have 0.33 states per eV and atom at the Fermi level.", "The resistivity times λ is 18.6 × 10⁻¹⁶ Ω m² in the ab plane and 17.8 along c, with a harmonic mean of 18.4."]}, "run_times": {"this_property": ["r²SCAN single point with band energies, 2 runs (6 atoms, 441 k-points): 13 s (bands at 72 k-points) and 16 s (bands at 152 k-points) on 4 vCPUs (AMD EPYC).", "r²SCAN single point with band energies, 3 runs (6 atoms, 441 k-points): from 8 s (bands at 363 k-points) to 11 s (bands at 320 k-points) on 16 vCPUs (AMD EPYC), summing to 29 s.", "BoltzTraP2, band interpolation and Boltzmann transport, 3 runs (6 atoms, 4 bands): from 7 s (72 irreducible k-points) to 7 s (363 irreducible k-points) on 4 vCPUs (Intel Xeon), summing to 21 s.", "Together these used 11 vCPU-minutes."]}}